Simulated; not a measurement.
{"formula": "BaV2O6", "space_group": "P2_1/c", "property": "effective masses", "method": {"name": "r²SCAN without spin–orbit coupling or phonons, as the bare bands' conductivity masses, averaged over each edge's carriers at 300 K", "program": "The DFT code and BoltzTraP2 26.3.1", "known_error": "In our tests against HSE06 with spin–orbit coupling, r²SCAN's mean masses were 8% off for the electrons of 12 semiconductors and 13% off for the holes of nine, which were mostly too light."}, "notes": ["A carrier's mass is the harmonic mean over directions.", "The distance to the next band is the least at one k-point, among the states within 0.1 eV of the edge.", "Values are capped at 50 mₑ. A heavier mass is only rough, and the interpolation's noise can make it far too light.", "The remaining notes are on the crystal's structure and ground state.", "In our tests on thirteen oxides of pentavalent V, the gap in r²SCAN was from 13% narrower than the measured one to 30% wider, and more often wider."], "structure": {"cell": {"a": 4.563, "b": 5.302, "c": 9.934, "beta": 93.85}, "sites": [["Ba", "2a", 0, 0, 0], ["V", "4e", 0.4071, 0.029, 0.3559], ["O", "4e", 0.0488, 0.0395, 0.3491], ["O", "4e", 0.4886, 0.6551, 0.716], ["O", "4e", 0.4976, 0.7182, 0.9766]], "relaxed_in": "r²SCAN", "starting_structure": "a guess, made by putting other elements into another crystal's structure, and relaxing or resizing it with learned potentials"}, "values": {"electron_mass_mₑ": 2.7, "electron_masses_by_direction_mₑ": {"along b": 1.0, "at 17° from [101]": 6.7, "at 24° from [10−1]": "over 50"}, "electron_density_of_states_mass_mₑ": 5.3, "effective_density_of_conduction_states_at_300_K_per_cm3": 3.1e+20, "conduction_bottom_at": "Γ", "distance_to_the_next_conduction_band_eV": 0.0, "hole_mass_mₑ": 2.2, "hole_masses_by_direction_mₑ": {"along c": 1.4, "along b": 1.6, "normal to the bc plane": "over 50"}, "hole_density_of_states_mass_mₑ": 4.7, "effective_density_of_valence_states_at_300_K_per_cm3": 2.5e+20, "valence_top_at": "Γ", "distance_to_the_next_valence_band_eV": 0.09}, "ground_state": {"method": "r²SCAN", "program": "dft", "energy_above_hull_meV_per_atom": 26, "magnetic_order": "none"}, "notes_on_the_results": {"notes": ["Electrons, whose edge lies at Γ: 1.04 mₑ along b, 6.65 at 17° from [101] and 62 at 24° from [10−1], with a harmonic mean of 2.67. Their density-of-states mass, with all bands and valleys, is 5.29 mₑ. At the edge's own wavevector, the next band lies 0.13 eV higher. Among the states within 0.1 eV of the edge, that vertical distance falls to zero.", "Holes, whose edge lies at Γ: 1.45 mₑ along c, 1.57 along b and 140 normal to the bc plane, with a harmonic mean of 2.25. Their density-of-states mass, with all bands and valleys, is 4.66 mₑ. At the edge's own wavevector, the next band lies 0.24 eV lower. Among the states within 0.1 eV of the edge, that vertical distance falls to about 0.09 eV.", "The remaining notes are on the crystal's structure and ground state.", "The crystal lies 26 meV per atom above another structure of this formula, one from the Materials Project in space group C222."]}, "run_times": {"this_property": ["r²SCAN single point with band energies, 5 runs (18 atoms, 40 k-points): from 9 s (bands at 76 k-points) to 22 s (bands at 320 k-points) on 16 vCPUs (AMD EPYC), summing to 77 s.", "r²SCAN single point with band energies (18 atoms, 40 k-points, bands at 1 k-point): 12 s on 4 vCPUs (AMD EPYC).", "BoltzTraP2, band interpolation and Boltzmann transport (18 atoms, 10 bands, 588 irreducible k-points): 10 s on 4 vCPUs (AMD EPYC).", "Together these used 22 vCPU-minutes."]}}